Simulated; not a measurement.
{"formula": "CsSbSe2", "space_group": "P2_1/c", "property": "surface energy and band edges", "of": {"face": "(1 1 0)", "termination": "CsSe, with SbSe at 0.90 Å beneath it as cut"}, "method": {"name": "r²SCAN+rVV10 on a slab, with HSE06 for the band edges that are marked so", "program": "dft", "known_error": "In our tests on ten faces, ionisation energies were on average 0.4 eV off in HSE06 and 0.8 in r²SCAN, and up to 1.1 and 1.7 too low (MgO), and seven faces' affinities 0.3 and 0.4 eV off on average, and up to 0.9 and 1.2; the surface energy is untested."}, "notes": ["The cut breaks 12.8 Cs–Se (3.65 to 4.27 Å) and 2.1 Sb–Se (3.02 Å) bonds per nm², for the two new faces together.", "The slab is bare and stoichiometric. A learned potential (PET-OMat) chose its cut and starting positions, from which r²SCAN+rVV10 relaxed it, with its middle held. A reconstruction may have been missed.", "The values leave out spin–orbit coupling.", "The remaining notes are on the crystal's structure and ground state.", "A measured crystal that otherwise matches it is reported with a distortion to a lower symmetry, which the calculated one lacks.", "The gap in r²SCAN+rVV10 is typically 20 to 30% too narrow, by our tests."], "structure": {"cell": {"a": 7.571, "b": 10.191, "c": 7.477, "beta": 102.74}, "sites": [["Cs", "4e", 0.1655, 0.0614, 0.2881], ["Sb", "4e", 0.4096, 0.6692, 0.369], ["Se", "4e", 0.1724, 0.7476, 0.5453], ["Se", "4e", 0.3233, 0.07, 0.7964]], "relaxed_in": "r²SCAN+rVV10", "starting_structure": "a calculated one from the Materials Project", "slab": {"atoms": 48, "thickness_A": 17.9, "surface_cell": {"a": 7.48, "b": 12.7, "gamma": 97.6}}}, "values": {"surface_energy_J_per_m2": 0.24, "ionisation_energy_eV": 4.31, "electron_affinity_eV": 2.77, "ionisation_energy_hse06_eV": 4.54, "electron_affinity_hse06_eV": 2.62, "gap_at_face_eV": 1.54, "tensile_surface_stress_averaged_over_directions_N_per_m": 0.1, "outer_atoms_move_out_from_slab_middle_A": {"Se": -0.14, "Cs": -0.17}}, "ground_state": {"method": "r²SCAN+rVV10", "program": "dft", "energy_above_hull_meV_per_atom": 0, "magnetic_order": "none"}, "run_times": {"this_property": ["The learned potential PET-OMat, first guess at the structure, which DFT may not use (16 atoms): 12 s on 4 vCPUs (AMD EPYC).", "The learned potential PET-OMat, screening and relaxations of candidate slabs, 3 runs (at most 128 atoms): from 73 s (1 face) to 10 min (16 faces) on 16 vCPUs, summing to 13 min.", "r²SCAN+rVV10 relaxation in a fixed cell, 6 runs (cell with vacuum): from 36 s (48 atoms, 6 k-points, 6 steps) to 67 s (32 atoms, 6 k-points, 6 steps) on 16 vCPUs (AMD EPYC), summing to 4.8 min.", "r²SCAN+rVV10 relaxation in a fixed cell, 2 runs (32 atoms, cell with vacuum): 1.8 min (6 k-points, 8 steps) and 1.9 min (9 k-points, 6 steps) on 4 vCPUs (AMD EPYC).", "r²SCAN+rVV10 single point, 7 runs: from 11 s (16 atoms, 3×3×3 k-mesh) to 2.4 min (32 atoms, 6 k-points, cell with vacuum) on 4 vCPUs, summing to 6.6 min.", "r²SCAN+rVV10 single point, 8 runs (cell with vacuum): from 11 s (32 atoms, 2 k-points) to 39 s (48 atoms, 9 k-points) on 16 vCPUs (AMD EPYC), summing to 2.9 min.", "r²SCAN+rVV10 single point with band energies, 4 runs (48 atoms, cell with vacuum): from 55 s (6 k-points, bands at 14 k-points) to 1.9 min (9 k-points, bands at 20 k-points) on 16 vCPUs (AMD EPYC), summing to 5.1 min.", "r²SCAN+rVV10 single point with band energies, 2 runs (16 atoms, bands at 1 k-point): 11 s (12 k-points) and 13 s (20 k-points) on 4 vCPUs (AMD EPYC).", "HSE06 single point with band energies (16 atoms, 20 k-points, bands at 2 k-points): 26 s on 32 vCPUs (AMD EPYC).", "HSE06 single point, 4 runs (32 atoms, cell with vacuum): from 44 s (2 k-points) to 74 s (4 k-points) on 16 vCPUs (AMD EPYC), summing to 4.1 min.", "Together these used 8.8 vCPU-hours.", "These runs were for 4 cuts of its faces together."]}}